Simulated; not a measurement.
{"fragment": "CH3CHCH", "formula": "C3H5", "face": "Mo₅Si₃(110)", "about": "Part of a network of reactions for the thermal atomic layer deposition of Mo5Si3 on itself. The slab was cut from the crystal at rev-vdW-DF2's lattice (a = 9.661, c = 4.905 Å), and is 6.8 Å thick, with its lowest 39% of atoms held and Si outermost. In rev-vdW-DF2 it had the lowest surface energy of 18 endings of 3 low-index faces that aren't polar, each in its smallest cell, at chemical potentials midway between those of the film's equilibria with its two neighbouring solids. In rev-vdW-DF2's tests of this slab with Cl, CO and an adatom, a finer k-mesh than the energies' moved an energy of adsorption by up to 0.01 eV (0.7%), a wider cell (where the site was the same) by 0.010 eV (0.5%), and more held layers by 0.11 eV (5.8%), where the percentages are of those energies' mean size.", "method": "Plane-wave PAW DFT. rev-vdW-DF2 made the structures and vibrations, from starts that learned potentials proposed, and r²SCAN+rVV10, optB88-vdW and RPBE are single points on those structures. optB88-vdW is close kin to rev-vdW-DF2, so their agreement shows little, and RPBE has no dispersion, so it binds large fragments too weakly. A star marks what is adsorbed. Each fragment is alone in its cell on a clean face, where a film that grows is crowded and rough. Energies are electronic, with no zero-point energy unless they say so. The slab is Mo30Si24, with its lowest 21 atoms held, in a cell of 1.01 nm² by 22.5 Å, with a dipole correction. Its k-mesh is 2×2 shifted for structures and 3×3 for energies, which are extrapolated from a Gaussian smearing of 0.2 eV. Each energy had a search for lower electronic states. rev-vdW-DF2's also tested for a magnet, and the other methods have spin only where it found one. Free molecules and solids were relaxed in rev-vdW-DF2 too, in cells and meshes of their own, and each method has one cutoff for them and the slab. Atoms count as bonded within 1.22 times the sum of their covalent radii plus 0.1 Å, and hollows of different stacking aren't told apart. Wavenumbers are with the slab held still, so by the reduced mass the stretch of a bond to one of its atoms is too low, by up to about half where that atom is much the lighter.", "search": "The learned potential PET-MAD relaxed 112 starts, which were made by docking it at random sites. It then tried 64 changes to the lowest. Another learned potential relaxed 144 more starts. DFT relaxed 5 of the proposed structures.", "known_errors": ["Against 9 binding energies of H, O and small molecules on Ru, Rh and Ir, derived from measurements, the mean absolute error was 0.33 eV (29% of the mean size) in rev-vdW-DF2, 0.49 (43%) in r²SCAN+rVV10, 0.33 (29%) in optB88-vdW and 0.29 (25%) in RPBE. In rev-vdW-DF2, all of them were too strong. RPBE's error is mostly that of NH₃ and two alkanes, which it binds too weakly or not at all. In rev-vdW-DF2, 7 differences between them of over 0.2 eV (0.61 on average) were 25% off, and 100% had the right sign. So rev-vdW-DF2 missed our pass mark (0.2 eV and 25%, with differences under 50% off and 85% right in sign). Trends between faces are barely tested. No measured case had a halogen, a precursor or a large ligand, or was on Mo or a compound.", "A random 75 early fragments were searched again, about three times as hard and from another seed. In rev-vdW-DF2 that found a state over 0.1 eV lower (3% of a mean formation energy) in 6 of them, by at most 0.8 eV. The larger ones among them had had about 50 to 65 starts on PET-MAD, where later ones have 112."], "formation_energy_eV": {"reaction": "3 CH4(g) → CH3CHCH* + 3.5 H2(g)", "rev-vdW-DF2": 2.06, "r²SCAN+rVV10": 2.37, "optB88-vdW": 2.04, "RPBE": 3.07, "range": "1.03 eV, 43% of their mean size (0.33 eV without RPBE)", "signs": "agree"}, "in_rev-vdW-DF2": {"bonded": "C to 2 Mo; C to 1 Mo", "bonds_to_the_slab_Å": {"C1–Mo(s)": [2.12, 2.33], "C3–Mo(s)": [2.51]}, "own_bonds_Å": {"C1–H2": 1.1, "C1–C3": 1.39, "C3–H4": 1.1, "C3–C5": 1.5, "C5–H6": 1.1, "C5–H7": 1.1, "C5–H8": 1.1}, "bader_charge_e": -0.5, "bader_charges_e": {"C1": -0.46, "H2": 0.01, "C3": -0.13, "H4": 0.02, "C5": 0.03, "H6": 0.01, "H7": 0.0, "H8": 0.01}, "work_function_eV": {"clean": 4.92, "with_it": 4.52}, "d_band_centre_of_the_bonded_atoms_when_clean_eV": -0.32, "largest_move_of_a_slab_atom_Å": 0.21, "wavenumbers_cm-1": "80 120 169 219 252 310 380 597 759 873 929 996 1030 1194 1236 1349 1403 1425 1446 2917 2925 2979 2984 3015", "poses_and_their_eV_above_it_on_the_structures_mesh": [["C to 2 Mo; C to 1 Mo", 0.0], ["C to 1 Mo and 1 Si; C to 1 Si", 0.03], ["C to 1 Mo and 1 Si; C to 1 Si", 0.07], ["C to 2 Mo and 1 Si; H to 1 Mo; C to 1 Mo", 0.28], ["C to 2 Si; C to 1 Mo", 0.44]], "structure_Å": "C1 0.00 0.00 0.91; H2 0.66 -0.74 1.40; C3 0.00 1.24 1.54; H4 -0.83 1.94 1.35; C5 0.80 1.53 2.79; H6 0.20 1.24 3.67; H7 1.03 2.60 2.89; H8 1.74 0.96 2.81; Mo(s) 0.87 1.31 -0.81; Mo(s) -0.96 -0.68 -0.85"}, "run_times": ["a search for a fragment's poses with the learned potential PET-MAD (62 atoms): 311 s on 16 vCPUs (AMD EPYC).", "relaxations with a learned potential, and not DFT (62 atoms): 16 s on one shared H100.", "rev-vdW-DF2 relaxation of a slab, 6 runs (54 to 62 atoms): 20 to 93 s each on 16 vCPUs (AMD EPYC, Intel Xeon).", "rev-vdW-DF2 single point on a slab, with a search for lower electronic states, 4 runs (54 to 62 atoms): 14 to 308 s each on 16 vCPUs (AMD EPYC, Intel Xeon).", "r²SCAN+rVV10 single point on a slab, with a search for lower electronic states, 2 runs (54 to 62 atoms): 78 to 105 s each on 16 vCPUs (AMD EPYC, Intel Xeon).", "optB88-vdW single point on a slab, with a search for lower electronic states, 2 runs (54 to 62 atoms): 19 to 29 s each on 16 vCPUs (AMD EPYC).", "RPBE single point on a slab, with a search for lower electronic states, 2 runs (54 to 62 atoms): 16 to 52 s each on 16 vCPUs (AMD EPYC).", "rev-vdW-DF2 force constants of an adsorbate by finite differences in the DFT code, 2 runs (62 atoms): 222 to 299 s each on 16 vCPUs (AMD EPYC, Intel Xeon)."]}